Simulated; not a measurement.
{"formula": "RbPt4O8", "space_group": "R-3m", "property": "orbital make-up of the electronic states", "method": {"name": "r²SCAN, with Löwdin's projections of the states", "program": "our DFT code", "known_error": "In our tests on 61 crystals, our DFT code and VASP agreed within 0.05 eV on a centre and 1 point on a share nine times in ten, but another choice of orbitals often changes a share by 10 to 60% of itself, and typically moves a centre by 0.1 eV, or by 0.3 for an early metal's d and 0.7 for a metal's p."}, "notes": ["Our DFT code projects the states on free atoms' orbitals, made orthogonal by Löwdin's method, and our own script averages over energy, so counts and shares are approximate.", "A shell's centre is the mean energy of the middle 80% of its filled states, over all its element's atoms, and its marks are the means around their 10% and 90% points. Its count includes its share of the bonds, so a formally empty shell has one too.", "What a shell has below the lowest energy that is counted, as in the 2s bands of N, O and F, is left out, so its count can be short.", "Energies are from the Fermi level, and states are counted down to −12 eV, or −17 for Rb 4p. A shell may have gaps between its marks, so its centre is a mean and needn't be a level. Weight in a distant band can pull a mark far out, and the centre too.", "Densities of states are of both spins, and are converged to about 5%, except beside narrow peaks and in dips. Those at the Fermi level are averaged over about 0.1 eV, so beside a steep edge they take in its tail.", "The empty d shell of Rb isn't projected on, though those of Ca, Sr and Ba are. So the other atoms' figures take in part of that weight, and can read up to about a fifth higher than they would beside one of those three.", "The rest of the states lies in shells that aren't named, such as most elements' outer s, or in no orbital, as between the atoms. Most metals' empty p shells aren't projected on, so their neighbours' counts and shares take in part of that weight.", "These states are calculated without spin–orbit coupling, which would split Pt 5d and Rb 4p.", "The remaining notes are on the crystal's structure and ground state.", "Without a U, r²SCAN can turn an insulating oxide or halide with moments into a metal.", "r²SCAN can give a metal moments that are too large, or that the real one lacks, and can choose the wrong order."], "caution": "The crystal's structure or ground state is in some doubt; see the notes after the results.", "structure": {"cell": {"a": 6.31, "c": 19.77}, "sites": [["Rb", "3a", 0, 0, 0], ["Pt", "3b", 0, 0, 0.5], ["Pt", "9d", 0.5, 0, 0.5], ["O", "6c", 0, 0, 0.2124], ["O", "18h", 0.1693, 0.8307, 0.118]], "relaxed_in": "r²SCAN", "starting_structure": "a calculated one from the Alexandria database"}, "values": {"filled_shells": {"Rb 4p": {"electrons_per_atom": 6.0, "centre_eV": -11.81, "lower_mark_eV": -11.9, "upper_mark_eV": -11.7}, "Pt 5d": {"electrons_per_atom": 7.8, "centre_eV": -5.25, "lower_mark_eV": -8.8, "upper_mark_eV": -2.6}, "O 2p": {"electrons_per_atom": 4.8, "centre_eV": -6.0, "lower_mark_eV": -8.8, "upper_mark_eV": -2.8}}, "states_at_the_fermi_level_per_eV_per_atom": 0.54, "mean_states_per_eV_per_atom_in_ranges_from_the_fermi_level": {"−1.5 to 0 eV": 0.056, "−0.3 to 0 eV": 0.28, "0 to 0.3 eV": 0.61, "0 to 1.5 eV": 0.69}, "shares_at_the_fermi_level_percent": {"Pt 5d": 52, "O 2p": 39, "the rest": 9}, "states_at_the_fermi_level_per_eV_per_atom_of_its_element": {"Pt 5d": 0.91, "O 2p": 0.34}}, "ground_state": {"method": "r²SCAN", "program": "our DFT code", "energy_above_hull_meV_per_atom": 62, "magnetic_order": "ferromagnetic", "kind_of_order_is_decided_in_this_method": false}, "notes_on_the_results": {"notes": ["Within 1.5 eV of the Fermi level the density of states, per eV and atom and averaged over about 0.1 eV, is highest (1.18) at +0.40 eV. It stays above half of that from +0.18 to +0.58 eV. Unaveraged, it is under 0.002, as in a gap or a very light band, from about −1.89 to −0.19 eV.", "The remaining notes are on the crystal's structure and ground state.", "The magnetic order is undecided, since the lowest states are too close to rank with confidence.", "The ground state's Fermi level lies about 0.1 eV above a gap of about 1.8 eV, with 1 electron between them for every 13 atoms."]}, "run_times": {"this_property": ["Our DFT code, r²SCAN single point with density of states (13 atoms, 7×7×7 k-mesh, 13×13×13 k-mesh for the density of states, spin-polarised): 62 s on 16 vCPUs (Intel Xeon)."]}}